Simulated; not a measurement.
{"formula": "Sc4GaC2As", "space_group": "P-6m2", "property": "optical response and colour of a metal", "method": {"name": "r²SCAN", "program": "dft", "known_error": "In our tests on 21 metals, its reflectance near 633 nm missed the measured one by 4 percentage points in the median, but by 19 to 28 in copper, TiN and AuAl₂, and in an earlier test by 38 in VN."}, "notes": ["The spectrum is that of independent particles, without local fields or spin–orbit coupling. The free electrons' damping isn't calculated, but taken as 0.1 eV. The transitions between bands are smeared by 0.1 eV, and their lifetimes, which would smooth peaks and dips, are left out.", "A reflectance is a flat surface's at normal incidence, and the colour is that of its mirror reflection in daylight. They and ε are means over polarisations. The film is free-standing and has that mean ε, and the sunlight is AM1.5G. The sphere is far smaller than the wavelength, and a value for a range is a mean over photon energy.", "The lowest plasmon is taken as the first energy at which ε₁ rises through zero with an ε₂ under 2, or under 5 if that zero is sharp. The strongest peak of energy loss can lie far higher. Over 8 eV ε₁ often grazes zero, so the plasmon can be many eV wide, and another zero could have counted. Its energy hasn't been tested against measurement."], "structure": {"cell": {"a": 3.337, "c": 13.903}, "sites": [["Sc", "2g", 0, 0, 0.3492], ["Sc", "2h", "1/3", "2/3", 0.1718], ["Ga", "1a", 0, 0, 0], ["C", "2i", "2/3", "1/3", 0.2614], ["As", "1d", "1/3", "2/3", 0.5]], "relaxed_in": "r²SCAN", "starting_structure": "a calculated one from the Open Quantum Materials Database"}, "values": {"unscreened_plasma_energy_of_free_electrons_eV": 4.57, "least_unscreened_plasma_energy_over_polarisations_eV": 0.2, "polarisation_of_plasmon_and_onset": "across c", "lowest_plasmon_eV": 13.33, "interband_onset_eV": null, "reflectance_percent": {"450 nm": 44, "550 nm": 52, "633 nm": 55, "650 nm": 56}, "permittivity_at_633_nm": {"ε1": -1.4, "ε2": 14}, "interband_ε2": {"0.5 eV": 6.0, "0.75 eV": 8.5, "1 eV": 13, "1.25 eV": 20, "1.5 eV": 17, "2 eV": 13, "3 eV": 6.7, "5 eV": 8.4}, "plasmonic_quality_−ε1/ε2_at_633_nm": 0.1, "colour_CIELAB": {"L*": 77, "a*": -1, "b*": 8, "C*": 8}, "sunlight_absorbed_by_an_opaque_piece_percent": 46, "daylight_through_a_10_nm_film_percent": 34, "width_of_hyperbolic_range_eV": 0.59, "absorption_of_a_small_sphere_in_water_um2_per_um3": {"400 to 700 nm": 24, "700 to 1350 nm": 5.8}, "mean_interband_ε2_from_800_to_2500_nm": 14}, "ground_state": {"method": "r²SCAN", "program": "dft", "energy_above_hull_meV_per_atom": 105, "magnetic_order": "none"}, "notes_on_the_results": {"notes": ["The free electrons' plasma energy is 4.57 eV (5.6 across c and 0.2 along c). The plasmon is given for light polarised across c, where the crystal conducts best. That polarisation's ε₁ first rises through zero at 3.13 eV, but with an ε₂ of 5.7 that is too damped to count as a plasmon. The lowest zero that is sharp, or has little loss, is the plasmon at 13.33 eV.", "Up to 8 eV, the mean ε₂ of the transitions between bands has local peaks of 20 at 1.3 eV and 9.9 at 4.6 eV. For light polarised across c, the ε₂ of the transitions between bands is already over 1 at 0.3 eV, the lowest energy that is looked at, so no onset is given. A clear window, in which it stays under 1 just above the plasmon, is looked for only where the plasmon lies under 5 eV.", "At 633 nm, by axis, ε is −7.6 + 14i across c and 11 + 14i along c. Depending on the polarisation, it reflects 61% across c and 42% along c, a contrast of 19 points.", "Between 0.5 and 5 eV, a small sphere of it in water absorbs with its most prominent peak at 2.96 eV, where its cross-section for each volume is 39 μm² per μm³ and ε is −1.1 + 6.0i for the polarisation that absorbs most. By 5 eV that cross-section has risen further, to 55. The sphere's plasmon needs ε₁ near −3.5 and a small ε₂.", "From 0.3 eV, the lowest energy that is looked at, to 0.89 eV the crystal is hyperbolic: ε₁ is negative for one polarisation and positive for another, and in both larger in size than ε₂. The loss matters least at 0.56 eV, where ε is −80 + 23i across c and 25 + 6.1i along c. Its upper end is set by the negative ε₁, and just beyond it ε is −15 + 15i across c."]}, "run_times": {"this_property": ["r²SCAN single point with independent-particle optics (8 atoms, 676 k-points, 103 bands, k·p interpolation between the k-points): 61 s on 4 vCPUs (AMD EPYC)."]}}